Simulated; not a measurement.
{"formula": "BaSr2AlO4F", "space_group": "I4/mcm", "property": "doping limits", "method": {"name": "r²SCAN supercells of the charged native defects, at one k-point, corrected for their size, and set against HSE06's band edges", "program": "VASP 6.6.1, with our DFT code for the band edges and the permittivity, and pydefect 0.10.1 for the correction", "known_error": "Where two crystals' limits differed by 0.75 eV or more, the one with the lower value had reached the higher measured carrier density in 26 of 26 p-type pairs, mostly against three oxides, and 36 of 47 n-type ones, and in wide gaps the limits can be too hopeful by 0.7 eV or more."}, "notes": ["A limit is the Fermi level at which the first of these native defects costs nothing, and says nothing of whether a dopant dissolves or is shallow. The growth may be as rich in F as the element is at 0 K, and isn't limited by the hot gas.", "The remaining notes are on the crystal's structure and ground state.", "The gap in r²SCAN is typically 20 to 30% too narrow, by our tests."], "caution": "Some of these results are doubtful; see the notes after them.", "structure": {"cell": {"a": 6.901, "c": 11.206}, "sites": [["Ba", "4a", 0, 0, 0.25], ["Sr", "8h", 0.1688, 0.6688, 0], ["Al", "4b", 0, 0.5, 0.25], ["O", "16l", 0.1385, 0.6385, 0.3535], ["F", "4c", 0, 0, 0]], "relaxed_in": "r²SCAN", "starting_structure": "a calculated one from the Materials Cloud three-dimensional crystals database, as copied in the data set Massive Atomic Diversity"}, "values": {"host_band_gap_eV": 6.12, "p_type_limit_above_valence_band_eV": 0.4, "n_type_limit_below_conduction_band_eV": 1.8, "growth_for_these_limits": "the best for each doping", "are_only_lower_bounds": true}, "ground_state": {"method": "r²SCAN", "program": "our DFT code", "energy_above_hull_meV_per_atom": 0, "magnetic_order": "none"}, "notes_on_the_results": {"notes": ["The limits are from vacancies of Ba, Sr, Al, O and F; interstitial Ba, Sr, Al, O and F; the antisites F on O, F on Ba, F on Sr, F on Al, O on Ba, O on Sr, O on Al, Ba on F, Ba on O, Sr on F, Sr on O, Al on F, Al on O, Al on Ba, Al on Sr and O on F. Net charges are in brackets, with any spin. With its electrons paired, each is taken at its usual charges, or, if it has none, at growing charges of both signs, up to one that is too great for it, and beyond 4 only as far as its ions' full charges lead. Unpaired electrons are tried where one of those states has a level for them. A listed state needn't be the defect's stable one anywhere in the gap, and at a high charge may include carriers that the host traps beside it. The supercell has 72 atoms, and its images lie 9.8 Å apart. There, at one mean-value k-point, away from Γ, VASP relaxed 176 defect structures with PBEsol, and then, with r²SCAN, each defect's best at each charge that it held. A relaxation stops, often at its first step in the second functional, once it is predicted to gain under 4 meV more in the first or 8 meV in the second, and that gain is counted. One that runs out of steps may have up to 50 meV left. The size correction (after Kumagai and Oba) uses a static permittivity of 12.2 to 13.9 by axis.", "Aligned by the mean electrostatic potential, HSE06's valence-band top lies 0.78 eV below r²SCAN's, and its conduction-band bottom 0.18 eV above r²SCAN's, whose gap is 5.16 eV with the supercell's settings. The chemical potentials are bounded by the crystal's competing phases, calculated in our DFT code with r²SCAN at 0 K, and by O₂ at 1000 K and 1 bar, with free energies from CODATA and the NIST-JANAF tables. Any lower form of its own formula is ignored.", "p-type limit: 0.40 eV, counted from the valence-band top into the gap. With the Fermi level there, F on O (+) and the F vacancy (+) cost nothing. This is in the growth that favours p-type doping most, with chemical potentials, counted from the elements at 0 K, of −4.53 eV for Ba, −4.85 eV for Sr, −7.50 eV for Al, −1.10 eV for O and −4.15 eV for F, in equilibrium with O₂ gas at 1000 K and 1 bar, solid Ba₃AlO₄F (structure by analogy) and solid SrO from the Materials Project.", "In that growth, with the Fermi level at the valence-band top, the formation energies, in the order in which the donors would pin it, are −0.40 eV for F on O (+), −0.40 eV for the F vacancy (+), −0.17 eV for the O vacancy (2+), 2.41 eV for Sr on O (4+), 2.50 eV for Ba on O (4+), 2.70 eV for interstitial Al (3+), 3.95 eV for Al on F (4+), 3.19 eV for Sr on F (3+), 3.53 eV for Ba on F (3+), 4.44 eV for Al on F (3+, spin 1/2), 4.88 eV for Sr on O (3+, spin 1/2), 7.13 eV for Al on O (4+, spin 1/2), 5.47 eV for Ba on O (3+, spin 1/2), 3.89 eV for interstitial Sr (2+), 2.22 eV for the O vacancy (+, spin 1/2), 7.37 eV for Al on O (3+), 5.58 eV for interstitial Ba (2+), 5.63 eV for interstitial Al (2+, spin 1/2), 3.02 eV for Al on Ba (+), 3.03 eV for Al on Sr (+), 6.60 eV for Sr on F (2+, spin 1/2), 7.49 eV for Ba on F (2+, spin 1/2), 7.97 eV for Al on F (2+), 4.18 eV for O on Al (+), 8.89 eV for Sr on O (2+), 9.77 eV for Ba on O (2+), 10.29 eV for Al on O (2+, spin 1/2), 5.88 eV for O on Sr (+, spin 1/2), 8.43 eV for interstitial Sr (+, spin 1/2), 9.78 eV for interstitial Ba (+, spin 1/2), 10.24 eV for Sr on F (+), 11.74 eV for Al on F (+, spin 1/2), 12.10 eV for Ba on F (+, spin 1), 13.21 eV for Al on O (+, spin 1), 13.31 eV for Sr on O (+, spin 1/2) and 14.17 eV for Ba on O (+, spin 1/2). For interstitial F (+) and a lower form of interstitial Ba (2+) there is only a rough estimate from PBEsol, by which each would pin the Fermi level later. F on O (+) has 1 Al at 1.84 Å and 1 Sr at 2.65 Å, where O had 1 Al at 1.78 Å and 1 Sr at 2.50 Å.", "n-type limit: 1.80 eV, counted from the conduction-band bottom into the gap. With the Fermi level there, O on F (−) costs nothing. This is in the growth that favours n-type doping most, with chemical potentials, counted from the elements at 0 K, of −0.38 eV for Ba, −0.55 eV for Sr, −0.26 eV for Al, −5.62 eV for O and −6.09 eV for F, in equilibrium with solid BaAl₄ from the Materials Project, solid Ba₂₁Al₄₀ from the Materials Project, solid BaF₂ from the Materials Project and solid SrF₂ from the Materials Project.", "In that growth, with the Fermi level at the conduction-band bottom, the formation energies, in the order in which the acceptors would pin it, are −1.80 eV for O on F (−), −2.40 eV for the Sr vacancy (2−), −2.02 eV for the Ba vacancy (2−), −0.48 eV for the F vacancy (−), −1.33 eV for the Al vacancy (3−), −1.22 eV for F on Sr (3−), −1.15 eV for F on Ba (3−), −0.46 eV for O on Ba (4−), −0.22 eV for O on Sr (4−), 0.58 eV for F on Al (4−), 1.07 eV for interstitial O (2−), 1.63 eV for O on Ba (3−, spin 1/2), 1.72 eV for O on Sr (3−, spin 1/2), 3.11 eV for Al on O (3−), 3.36 eV for F on Al (3−, spin 1/2), 1.18 eV for interstitial F (−), 5.14 eV for Al on F (4−), 2.60 eV for the Al vacancy (2−, spin 1/2), 3.10 eV for F on Sr (2−, spin 1/2), 4.69 eV for Al on F (3−, spin 1/2), 3.18 eV for F on Ba (2−, spin 1/2), 4.97 eV for O on Al (3−), 3.46 eV for Al on O (2−, spin 1/2), 10.38 eV for Ba on O (5−, spin 1/2), 8.54 eV for Sr on O (4−), 4.29 eV for O on Sr (2−), 4.39 eV for O on Ba (2−), 9.62 eV for Ba on O (4−), 4.85 eV for Al on F (2−, spin 1), 9.90 eV for Sr on F (4−, spin 3/2), 8.07 eV for Sr on O (3−, spin 1/2), 9.22 eV for Ba on O (3−, spin 1/2), 9.67 eV for Ba on F (3−), 9.85 eV for Sr on F (3−, spin 1), 3.40 eV for the Sr vacancy (−, spin 1/2), 7.47 eV for Sr on F (2−, spin 1/2), 3.83 eV for the Ba vacancy (−, spin 1/2), 7.80 eV for F on Al (2−), 3.92 eV for interstitial O (−, spin 1/2), 8.00 eV for Sr on O (2−), 4.08 eV for Al on O (−), 8.49 eV for O on Al (2−, spin 1/2), 9.12 eV for Ba on O (2−), 9.86 eV for Ba on F (2−, spin 1/2), 5.60 eV for Al on F (−, spin 3/2), 7.96 eV for Sr on F (−, spin 1), 8.27 eV for Sr on O (−, spin 1/2), 8.35 eV for F on Sr (−), 9.17 eV for O on Sr (−, spin 1/2), 9.29 eV for O on Ba (−, spin 1/2), 9.63 eV for Ba on O (−, spin 1/2), 10.07 eV for Ba on F (−), 12.05 eV for F on Al (−, spin 1/2) and 12.24 eV for O on Al (−). Where a defect costs more at a greater charge, by these energies it never takes that charge with the Fermi level in the gap. For O on Al (5−) and a lower form of Sr on F (3−, spin 1) there is only a rough estimate from PBEsol, by which each would pin the Fermi level later. O on F (−) has 4 Sr at 2.49 Å and 2 Ba at 2.73 Å, where F had 4 Sr at 2.57 Å and 2 Ba at 2.80 Å.", "HSE06 often falls short in a gap this wide. DD-RSH-CAM, a hybrid whose exact exchange follows the crystal's screening in r²SCAN, puts the band edges 7.9 eV apart, by our DFT code and without spin–orbit coupling. In oxides that is often 0.5 eV or more too wide. With its edges in place of HSE06's, the same defects would give a p-type limit of 1.63 eV and an n-type limit of 2.31 eV. In our tests on four oxides and nitrides, published n-type limits lay within about 0.2 eV of DD-RSH-CAM's, and three p-type ones between the two hybrids'.", "F on Ba (+), F on Sr (+), F on Al (2+), F on Al (+), O on Ba (2+), O on Ba (+), O on Sr (2+), O on Al (3+), O on Al (2+), Al on O (5+) and F on Ba (−) are left out, since each doesn't hold that charge here, and takes electrons from the valence band or from distant atoms. Whether a defect holds a charge was tested only in PBEsol or r²SCAN, so a state that is left out might be held with the Fermi level between r²SCAN's band edge and HSE06's. The p-type limit lies beyond r²SCAN's own band edge, so such a state could pin the Fermi level sooner. A hole or an electron in a wide orbital that is made of a band's own states is taken to move with that band's edge from r²SCAN to HSE06. The formation energies above include that change, which is 0.78 eV for O on Sr (+, spin 1/2), 0.78 eV for the Ba vacancy (−, spin 1/2), 0.78 eV for the Sr vacancy (−, spin 1/2) and 0.18 eV for Ba on O (5−, spin 1/2).", "A self-trapped hole in the perfect crystal, which isn't counted here, costs nothing with the Fermi level 0.69 eV above the valence-band top, so by this method it pins the Fermi level there first."]}, "run_times": {"this_property": ["Our DFT code, r²SCAN single point (18 atoms, 32 k-points): 8 s on 4 vCPUs (AMD EPYC).", "Our DFT code, HSE06 single point with band energies (18 atoms, 3×3×3 k-mesh, bands at 2 k-points): 40 s on 16 vCPUs (AMD EPYC).", "Our DFT code, r²SCAN single point with band energies (18 atoms, 75 k-points, bands at 4 k-points): 9 s on 4 vCPUs (AMD EPYC).", "Our DFT code, r²SCAN DFPT Γ-point phonons, permittivity and Born charges with their ground state (18 atoms, 32 k-points, further k-points of its own for the field's response): 32 s on 16 vCPUs (AMD EPYC).", "pydefect, finite-size charge corrections, 276 runs: 2 to 4 s each on 4 vCPUs, summing to 12 min.", "Our DFT code, r²SCAN DFPT permittivity and Born charges with their ground state (18 atoms, 32 k-points, further k-points of its own for the field's response): 10 s on 16 vCPUs (AMD EPYC).", "Our DFT code, RPA@r²SCAN dielectric matrix at one q-point with its ground state (18 atoms, 4 k-points, 1,113 empty bands, 150 eV screening cutoff): 29 s on 16 vCPUs (AMD EPYC).", "Our DFT code, DD-RSH-CAM single point (18 atoms, 3×3×3 k-mesh): 29 s on 16 vCPUs (AMD EPYC).", "Our DFT code, DD-RSH-CAM's screened stand-in single point with band energies (18 atoms, 3×3×3 k-mesh, bands at 2 k-points): 48 s on 16 vCPUs (AMD EPYC).", "Its runs, timed or not, include those on the perfect crystal, and any on an element, but not those behind its hull of competing phases."]}}